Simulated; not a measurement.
{"formula": "LiAg3Pd3O8", "space_group": "C2/m", "property": "spin–orbit splittings at the band edges", "method": {"name": "r²SCAN with spin–orbit coupling", "program": "dft", "known_error": "In our tests on 11 semiconductors with no atom heavier than tellurium, r²SCAN's split-off energies were typically 5% under the measured ones (in Carrier and Wei, arXiv:cond-mat/0403409), while its gaps are usually too narrow, and its spin splittings have had only one test against measurement (Sakano et al., arXiv:1205.3005)."}, "notes": ["The bands, and so the gap, were made self-consistent with spin–orbit coupling, with no atom moved.", "The crystal has an inversion, which with time reversal keeps every level twofold, so no band's spins are split.", "Coordinates of k are in the reciprocal axes of the conventional cell.", "The remaining notes are on the crystal's structure and ground state.", "r²SCAN puts Cu's and Ag's filled d levels too high, so such a compound's gap is typically 0.8 to 1.5 eV too narrow, and can close."], "values": {"r²SCAN_gap_without_the_coupling_eV": 0.07, "r²SCAN_gap_with_the_coupling_eV": 0.08, "valence_top_at": "Γ", "conduction_bottom_at": "near k = (0.77, 0, −0.27)", "valence_spin_splitting_meV": 0, "valence_spin_splitting_coefficient_α_eV_Å": 0, "conduction_spin_splitting_meV": 0, "conduction_spin_splitting_coefficient_α_eV_Å": 0}, "structure": {"cell": {"a": 10.487, "b": 6.02, "c": 6.941, "beta": 116.85}, "sites": [["Li", "2a", 0, 0, 0], ["Ag", "2d", 0, 0.5, 0.5], ["Ag", "4f", 0.25, 0.25, 0.5], ["Pd", "2b", 0, 0.5, 0], ["Pd", "4e", 0.25, 0.25, 0], ["O", "4i", 0.1242, 0, 0.8291], ["O", "4i", 0.3827, 0, 0.1626], ["O", "8j", 0.1354, 0.2554, 0.1665]], "relaxed_in": "r²SCAN", "starting_structure": "a calculated one from the Alexandria database"}, "ground_state": {"method": "r²SCAN", "program": "dft", "energy_above_hull_meV_per_atom": 53, "magnetic_order": "none"}, "notes_on_the_results": {"notes": ["Without the coupling, neither edge is a threefold level that lies clear of the other bands, so no split-off energy is given."]}, "run_times": {"this_property": ["r²SCAN+SOC single point with band energies (15 atoms, 72 k-points, with a search for the band edges over many further k-points): 23 s on 16 vCPUs (Intel Xeon)."]}}